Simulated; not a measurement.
{"formula": "Sr6AlSi2", "space_group": "C2/m", "property": "a calculation that gave no result", "of": {"calculation": "the analysis of the Fermi level", "settings": {"has_empty_d": true}}, "method": {"name": "the analysis of the Fermi level, for the crystal as relaxed in r²SCAN", "program": "dft"}, "caution": "The crystal's structure or ground state is in some doubt; see the notes after the results.", "structure": {"cell": {"a": 15.711, "b": 10.58, "c": 31.278, "beta": 93.27}, "sites": [["Sr", "4i", 0.018, 0, 0.3897], ["Sr", "4i", 0.0235, 0, 0.8919], ["Sr", "4i", 0.2182, 0, 0.9851], ["Sr", "4i", 0.2188, 0, 0.4923], ["Sr", "4i", 0.2719, 0, 0.267], ["Sr", "4i", 0.2897, 0, 0.7598], ["Sr", "4i", 0.4642, 0, 0.8615], ["Sr", "4i", 0.4816, 0, 0.3586], ["Sr", "8j", 0.089, 0.21, 0.7947], ["Sr", "8j", 0.0895, 0.2284, 0.2954], ["Sr", "8j", 0.0907, 0.2717, 0.0433], ["Sr", "8j", 0.092, 0.2837, 0.5461], ["Sr", "8j", 0.1623, 0.1912, 0.6691], ["Sr", "8j", 0.1621, 0.3054, 0.4186], ["Sr", "8j", 0.1653, 0.3248, 0.9143], ["Sr", "8j", 0.1736, 0.1759, 0.167], ["Al", "2a", 0, 0, 0], ["Al", "2c", 0, 0, 0.5], ["Al", "4i", 0.2429, 0, 0.8712], ["Al", "4i", 0.2518, 0, 0.3781], ["Al", "4i", 0.4787, 0, 0.2424], ["Si", "4i", 0.0463, 0, 0.7213], ["Si", "4i", 0.06, 0, 0.2248], ["Si", "4i", 0.1638, 0, 0.0803], ["Si", "4i", 0.1882, 0, 0.5941], ["Si", "4i", 0.3143, 0, 0.6568], ["Si", "4i", 0.3545, 0, 0.1773], ["Si", "4i", 0.4469, 0, 0.527], ["Si", "4i", 0.4482, 0, 0.0269]], "relaxed_in": "r²SCAN", "starting_structure": "a calculated one from the Alexandria database"}, "ground_state": {"method": "r²SCAN", "program": "dft", "energy_above_hull_meV_per_atom": 68, "magnetic_order": "ferrimagnetic"}, "notes_on_the_results": {"notes": ["The DFT code has no result, since this run didn't finish.", "The remaining notes are on the crystal's structure and ground state.", "The crystal's relaxation began in space group Immm with 18 atoms in the primitive cell, and didn't keep that symmetry.", "DFT often gives a metal weak moments that the real one lacks, so this one's may not be real."]}, "run_times": {"this_calculation": ["r²SCAN single point with density of states, with its SCF unconverged, 2 runs (72 atoms, 48 k-points, 192-point k-mesh for the density of states, spin-polarised): 24 to 44 min each on 32 vCPUs (AMD EPYC).", "r²SCAN single point with density of states, out of memory (72 atoms, 48 k-points, 192-point k-mesh for the density of states, spin-polarised): 6 s on 32 vCPUs (AMD EPYC).", "Together these used 36 vCPU-hours."]}}